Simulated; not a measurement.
{"formula": "C12H15F3N4O2Sn", "space_group": "P-1", "property": "band gap", "method": {"name": "HSE06, without phonons or spin–orbit coupling, but for the values that name the coupling", "program": "dft", "known_error": "In our tests on crystals of molecules or rare-gas atoms, HSE06's gap was 2 to 4.6 eV narrower than our G₀W₀'s and 3.8 narrower than one measured band gap, though 0.3 above one edge of absorption."}, "notes": ["The change that spin–orbit coupling makes to the gap is from HSE06 made self-consistent with it.", "Coordinates of k are in the reciprocal axes of the conventional cell."], "caution": "The crystal's structure or ground state is in some doubt; see the notes after the results.", "values": {"band_gap_eV": 5.29, "gap_type": "direct", "valence_top_at": "zone-boundary point k = (0.5, −0.5, 0.5)", "conduction_bottom_at": "zone-boundary point k = (0.5, −0.5, 0.5)", "least_direct_gap_eV": 5.29, "band_gap_with_spin_orbit_eV": 5.29, "least_direct_gap_with_spin_orbit_eV": 5.29}, "structure": {"cell": {"a": 8.039, "b": 8.331, "c": 11.594, "alpha": 108.24, "beta": 100.47, "gamma": 105.69}, "sites": [["Sn", "2i", 0.1371, 0.0166, 0.2298], ["C", "2i", 0.1331, 0.4026, 0.244], ["C", "2i", 0.204, 0.5197, 0.8588], ["C", "2i", 0.2039, 0.6914, 0.8474], ["C", "2i", 0.2329, 0.738, 0.4961], ["C", "2i", 0.2554, 0.5638, 0.4855], ["C", "2i", 0.2604, 0.344, 0.167], ["C", "2i", 0.2688, 0.9716, 0.8502], ["C", "2i", 0.3069, 0.3281, 0.5181], ["C", "2i", 0.3221, 0.5077, 0.5789], ["C", "2i", 0.3515, 0.2011, 0.5728], ["C", "2i", 0.3449, 0.8479, 0.873], ["C", "2i", 0.3594, 0.1602, 0.8661], ["O", "2i", 0.2549, 0.1792, 0.1404], ["O", "2i", 0.3608, 0.4561, 0.1405], ["N", "2i", 0.0504, 0.7223, 0.8088], ["N", "2i", 0.0886, 0.8932, 0.8108], ["N", "2i", 0.2055, 0.4211, 0.3738], ["N", "2i", 0.2369, 0.2772, 0.3931], ["H", "2i", 0.093, 0.7296, 0.4898], ["H", "2i", 0.1331, 0.5334, 0.2446], ["H", "2i", 0.1261, 0.4026, 0.771], ["H", "2i", 0.1466, 0.4999, 0.9339], ["H", "2i", 0.2304, 0.1205, 0.5867], ["H", "2i", 0.2678, 0.7819, 0.4215], ["H", "2i", 0.2771, 0.1977, 0.801], ["H", "2i", 0.32, 0.8411, 0.5876], ["H", "2i", 0.3425, 0.5227, 0.8826], ["H", "2i", 0.3774, 0.5892, 0.6789], ["H", "2i", 0.3795, 0.2528, 0.9623], ["H", "2i", 0.3989, 0.1092, 0.5088], ["H", "2i", 0.454, 0.2748, 0.6646], ["H", "2i", 0.4866, 0.8687, 0.9021], ["H", "2i", 0.4905, 0.1766, 0.8487], ["F", "2i", 0.0242, 0.9003, 0.3322], ["F", "2i", 0.0388, 0.8036, 0.0741], ["F", "2i", 0.3614, -0.0226, 0.2838]], "relaxed_in": "r²SCAN+rVV10", "starting_structure": "a measured one from the Crystallography Open Database"}, "ground_state": {"method": "r²SCAN+rVV10", "program": "dft", "energy_above_hull_meV_per_atom": 226, "band_gap_eV": 4.32, "band_gap_with_spin_orbit_eV": 4.32, "magnetic_order": "none"}, "notes_on_the_results": {"notes": ["The remaining notes are on the crystal's structure and ground state.", "The crystal's relaxation moved far from the starting structure."]}, "run_times": {"this_property": ["HSE06 single point with band energies (74 atoms, 12 k-points, bands at 6 k-points): 50 s on 32 vCPUs (Intel Xeon).", "HSE06 single point (74 atoms, 8 k-points): 26 s on 32 vCPUs (Intel Xeon).", "HSE06+SOC single point (74 atoms, 8 k-points): 2.8 min on 32 vCPUs (Intel Xeon).", "Together these used 2.2 vCPU-hours."]}}